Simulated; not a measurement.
{"formula": "Y2MgSe4", "space_group": "Fd-3m", "property": "band gap under pressure", "method": {"name": "r²SCAN+rVV10, from cells of slightly less and more volume with the shape and atoms relaxed, at 0 K", "program": "dft", "known_error": "In our tests of r²SCAN on nine mostly stiff crystals without moments, the gap's dE/d ln V was on average 1.0 eV from the measured one and its dE/dP 7 meV per GPa, though a soft crystal's error per GPa can be many times that."}, "notes": ["The remaining notes are on the crystal's structure and ground state.", "The gap in r²SCAN+rVV10 is typically 20 to 30% too narrow, by our tests."], "values": {"gap_slope_with_pressure_meV_per_GPa": -23.3, "gap_slope_with_log_volume_eV": 1.36, "least_direct_gap_slope_with_log_volume_eV": 1.36, "hydrostatic_bulk_modulus_GPa": 58.1}, "structure": {"origin_choice": 2, "cell": {"a": 11.588}, "sites": [["Y", "16c", 0, 0, 0], ["Mg", "8b", 0.375, 0.375, 0.375], ["Se", "32e", 0.2459, 0.2459, 0.2459]], "relaxed_in": "r²SCAN+rVV10", "starting_structure": "a calculated one from the Materials Project"}, "ground_state": {"method": "r²SCAN+rVV10", "program": "dft", "energy_above_hull_meV_per_atom": 7, "band_gap_eV": 1.77, "magnetic_order": "none"}, "notes_on_the_results": {"notes": ["With 2% less and more volume (steps of 0.02 in ln V), and the shape and atoms relaxed, the pressure changes by +1.21 and −1.11 GPa, which is a bulk modulus of 58.1 GPa.", "The r²SCAN+rVV10 gap changes by −28 meV when squeezed and by +26 meV when stretched, so dE/d ln V is 1.36 eV and dE/dP is −23.3 meV per GPa.", "The gap stays direct, so the least direct gap has nearly the same slope."]}, "run_times": {"this_property": ["r²SCAN+rVV10 relaxation in a fixed cell, 3 runs (14 atoms, 5×5×5 k-mesh): from 7 s (1 step) to 12 s (3 steps) on 16 vCPUs (AMD EPYC), summing to 29 s.", "r²SCAN+rVV10 single point with band energies, 3 runs (14 atoms, 3×3×3 k-mesh, bands at 8 k-points): 9 to 10 s each on 4 vCPUs (AMD EPYC), summing to 28 s.", "Together these used 9.6 vCPU-minutes."]}}